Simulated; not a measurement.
{"formula": "CaPtAl2", "space_group": "R3m", "property": "plasma frequency and Fermi velocity", "method": {"name": "r²SCAN", "program": "The DFT code and BoltzTraP2 26.3.1", "known_error": "In our tests on 28 metals, its plasma frequencies missed the measured ones by 13% in the median and were mostly too high, most of all in the magnets Fe and FeSn, at 1.7 and 2.6 times the measured."}, "notes": ["BoltzTraP2 interpolated the bands from 264 irreducible k-points. The sums over the Fermi surface are at 300 K, without spin–orbit coupling. The plasma frequency is Drude's, unscreened. All electrons are taken to have one mean free path λ, which isn't calculated. Correlations that make electrons heavier are left out."], "structure": {"cell": {"a": 4.319, "c": 15.925}, "sites": [["Ca", "3a", 0, 0, 0], ["Pt", "3a", 0, 0, 0.1853], ["Al", "3a", 0, 0, 0.5387], ["Al", "3a", 0, 0, 0.8022]], "relaxed_in": "r²SCAN", "starting_structure": "a calculated one from the Alexandria database"}, "values": {"plasma_frequency_eV": 5.33, "rms_fermi_velocity_1e5_m_per_s": 7.8, "resistivity_times_mean_free_path_1e-16_ohm_m2": 13.9, "lowest_plasma_frequency_eV": 4.64, "highest_plasma_frequency_eV": 5.65, "resistivity_times_mean_free_path_along_best_axis_1e-16_ohm_m2": 13.2, "resistivity_times_mean_free_path_along_worst_axis_1e-16_ohm_m2": 15.8}, "ground_state": {"method": "r²SCAN", "program": "dft", "energy_above_hull_meV_per_atom": 78, "magnetic_order": "none"}, "notes_on_the_results": {"notes": ["The plasma frequency is 5.65 eV in the ab plane and 4.64 along c, with a root mean square of 5.33. On their own k-mesh, these sums have 0.38 states per eV and atom at the Fermi level.", "The resistivity times λ is 13.2 × 10⁻¹⁶ Ω m² in the ab plane and 15.8 along c, with a harmonic mean of 13.9.", "The remaining notes are on the crystal's structure and ground state.", "The crystal lies 78 meV per atom above another structure of this formula, one built by analogy with a form of CaPtIn₂, in space group Cmcm."]}, "run_times": {"this_property": ["r²SCAN single point with band energies, 3 runs (4 atoms, 675 k-points): from 14 s (bands at 111 k-points) to 27 s (bands at 320 k-points) on 4 vCPUs (Intel Xeon), summing to 57 s.", "BoltzTraP2, band interpolation and Boltzmann transport, 2 runs (4 atoms, 3 bands): 8 s (264 irreducible k-points) and 9 s (111 irreducible k-points) on 4 vCPUs (AMD EPYC).", "Together these used 4.9 vCPU-minutes."]}}